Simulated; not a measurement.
{"formula": "CaPtAuSb2", "space_group": "P2_1/m", "property": "Mössbauer parameters", "of": {"nucleus": "121Sb"}, "method": {"name": "r²SCAN", "program": "dft", "known_error": "In our tests its isomer shifts missed 16 measured ones by 0.5 mm/s on average, and its quadrupole couplings missed 83 measured ones of various elements, three of them Sb's, by 10% in the median."}, "notes": ["The parameters are for atoms at rest. Velocities are for the γ ray of 37.13 keV. The coupling is eQVzz, for the ground level's tabulated quadrupole moment Q of −543 mb (Stone, IAEA, INDC(NDS)-0833, 2021). A site's number counts its element's sites in the structure's order.", "The isomer shift is against InSb, from the density at the nucleus by a straight line that is fitted to the measured shifts of 16 sites. In our tests that line put InSb itself at +0.47 mm/s, and not at zero. How well it ranks similar crystals hasn't been tested.", "Spin–orbit coupling is left out, which can move the gradients at and beside Pt, Au and Sb. In our tests it moved some heavy elements' by next to nothing, and Bi's in Bi₂Se₃ by over half."], "structure": {"cell": {"a": 4.83, "b": 4.564, "c": 10.752, "beta": 90.99}, "sites": [["Ca", "2e", 0.1939, 0.25, 0.2459], ["Pt", "2e", 0.2503, 0.25, 0.6212], ["Au", "2e", 0.8157, 0.25, -0.0013], ["Sb", "2e", 0.3189, 0.25, 0.862], ["Sb", "2e", 0.7485, 0.25, 0.5086]], "relaxed_in": "r²SCAN", "starting_structure": "a calculated one from the Open Quantum Materials Database"}, "values": {"sites": {"Sb1": {"isomer_shift_mm_per_s": 0.57, "quadrupole_coupling_mm_per_s": 2.97, "Vzz_1e21_V_per_m2": -6.77, "asymmetry": 0.42, "Vzz_axis": "at 30° to its shortest bond (to Pt)"}, "Sb2": {"isomer_shift_mm_per_s": -0.5, "quadrupole_coupling_mm_per_s": 5.95, "Vzz_1e21_V_per_m2": -13.6, "asymmetry": 0.45, "Vzz_axis": "along c"}}, "mean_isomer_shift_mm_per_s": 0.04}, "ground_state": {"method": "r²SCAN", "program": "dft", "energy_above_hull_meV_per_atom": 110, "magnetic_order": "none"}, "notes_on_the_results": {"notes": ["By Löwdin's projections, Sb1's valence shell holds 1.69 s and 3.81 p electrons, of which the p orbital along the axis of Vzz holds 1.28 electrons, and the two across it 1.27 each on average; Sb2's valence shell holds 1.70 s and 3.41 p electrons, of which the p orbital along the axis of Vzz holds 1.28 electrons, and the two across it 1.06 each on average. These counts move charge from anions to cations, so they compare only between sites with like neighbours, and to about 0.03 electron. In our tests such counts followed large changes of a gradient, but not always those of about 10%. In a few test crystals an s electron was worth about −19 mm/s of shift, and a p electron +1."]}, "run_times": {"this_property": ["r²SCAN single point with electric field gradients, 2 runs (10 atoms): 37 s (756 k-points) and 95 s (1,690 k-points) on 16 vCPUs (Intel Xeon).", "r²SCAN single point (10 atoms, 384 k-points): 23 s on 16 vCPUs (Intel Xeon).", "Together these used 41 vCPU-minutes."]}}